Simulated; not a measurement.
{"material": "amorphous SiO₂/largely crystalline HfO₂ with an oxide layer of 75% Ba and 25% Ta", "family": "dipole layers between amorphous silica and largely crystalline hafnia", "design": {"dopant": "Ta", "codopant": "Ba", "share": 75}, "added_cations_1e14_per_cm2": {"Ba": 5.44, "Ta": 1.81}, "method": "Learned potentials made this structure. NEP89 quenched the two films, and PET-MAD relaxed them, and then, with every mass set to 25 u, melted the middle of the stack at 5000 K, held it at 3200 K for 4.5 ps, cooled it to 1400 K in 9 ps and then to 100 K, and relaxed it. r²SCAN at 500 eV (PAW, Γ point, dipole correction) then relaxed it for up to 12 steps, towards 0.12 eV/Å. Atoms tagged 0 stayed where the potentials put them, and those tagged 2 moved as one body. The undoped stacks' and crystalline oxides' values were calculated beforehand in the DFT code, with the same PAW files. A threshold shift is the vacuum step of a blank, which is the same stack with a layer of HfO₂, less this stack's.", "check_against_measurements": "This method missed its check: for six elements, differences between mean shifts were 0.32 V off, where 0.25 was allowed and predicting no change gives 0.44. That supports a large change's direction, and not its size. The other quantities are unchecked. No measured shift was compared for Ba.", "limits": "There is no silicon channel, gate metal or fixed charge, and the layer was put at the interface by hand. The potentials have no explicit long-range electrostatics. PET-MAD's energies favour large dipoles more than r²SCAN's do, so it probably exaggerates differences between layers. The slab's free faces can set its gap. The melt's height is fixed by an assumed volume for each oxide, which the added thickness mostly repeats.", "note": "This is one small glass. Its step scatters from glass to glass by 0.6 to 1.2 V, depending on the layer, so only the mean of many is a prediction. A state's shares are as the DFT code divides it among the atoms, and another division would give other shares.", "zero_of_the_shifts": "The blank only adds HfO₂ to HfO₂, which should shift nothing, yet its vacuum step lies 0.26 ± 0.05 V from that of the stack with no layer, for an unknown cause. So the zero of these shifts is unsure by about that much, and those from the blank were mostly more negative than the measured ones.", "threshold_shift_of_all_cells_V": {"mean": -1.09, "standard_error": 0.079, "cells": 127, "mean_from_the_stack_with_no_layer": -0.825}, "r2SCAN": {"vacuum_step_hafnia_less_silica_eV": -0.72, "slab_gap_eV": 3.732, "highest_filled_state_shares": {"O": 0.94, "Si": 0.04, "Hf": 0.0, "Ba": 0.02, "Ta": 0.0}, "lowest_empty_state_shares": {"O": 0.37, "Si": 0.0, "Hf": 0.09, "Ba": 0.01, "Ta": 0.54}, "threshold_shift_V": -0.669, "largest_force_left_eV_per_angstrom": 0.122, "dopants": {"Ba": {"effective_coordination_number": 5.01, "oxygen_bond_angstrom": 2.69, "share_of_its_oxygens_on_Si": 0.56, "share_of_its_oxygens_on_Hf": 0.52}, "Ta": {"effective_coordination_number": 5.23, "oxygen_bond_angstrom": 1.961, "share_of_its_oxygens_on_Si": 0.08, "share_of_its_oxygens_on_Hf": 0.83}}, "Si_O_Si_bridges": 43, "oxygens_on_one_Si": 10, "O_O_bonds": 0}, "structure_from_the_learned_potentials": {"cell_angstrom": [10.5, 10.5, 30.0], "elements": "O O O Si O O Si Si O O O O O O Si O O Si Si O O O Si O O Si Si Si Si O O O Si Si O O O O O O O O O Si O Si O O O O O O Si Si Si O Si O Si O Si O O Si O Si Si O O O O O O O Hf O O O Hf O O O Hf O O O O Hf Hf Hf O Hf Hf Hf O Hf Hf O Hf O Hf Hf O O O Hf Hf O O O O O Hf O O O Hf O O O Hf Hf O Hf O Hf Hf O O O O O O O O O Hf O O O O O O O Ba O Ta O O O O Ba Ba O O Ta Ba O O O Ba O Ba", "tags": "0010101110110011100001100000111101010111100011001100110001111111000011002121222112111212221121211121112122122111121222122221211111122211222212121111111111111111111", "positions_angstrom": [[1.993, 1.491, 9.016], [4.124, 2.274, 7.619], [2.327, 8.989, 12.566], [9.264, 4.665, 6.095], [8.862, 8.92, 10.272], [5.684, 2.677, 5.588], [4.728, 9.776, 9.653], [3.613, 3.788, 11.338], [8.134, 0.627, 10.61], [8.797, 4.752, 7.649], [7.239, 9.002, 12.357], [0.826, 5.744, 9.849], [2.145, 7.383, 8.079], [10.11, 0.345, 8.771], [6.358, 5.01, 11.064], [9.567, 10.165, 12.683], [3.653, 3.465, 9.781], [0.971, 0.713, 8.008], [4.201, 2.12, 6.013], [4.209, 0.537, 5.651], [8.827, 8.846, 6.104], [3.871, 2.437, 12.183], [8.719, 10.251, 9.32], [0.707, 1.694, 6.726], [6.186, 9.282, 6.084], [2.077, 8.446, 6.846], [9.853, 7.606, 6.414], [4.667, 9.713, 6.472], [4.866, 1.172, 12.093], [4.842, 8.111, 12.572], [7.125, 4.072, 12.163], [6.672, 4.654, 9.505], [0.854, 7.152, 9.044], [6.977, 2.967, 13.359], [7.365, 2.613, 7.718], [4.794, 4.858, 11.515], [4.688, 10.034, 8.06], [3.333, 9.142, 10.133], [2.637, 6.759, 11.365], [0.938, 8.306, 10.231], [4.332, 0.089, 13.181], [10.065, 7.369, 8.04], [2.804, 2.816, 5.44], [7.881, 3.848, 8.636], [4.946, 0.617, 10.572], [8.48, 9.831, 11.62], [1.689, 9.894, 7.451], [1.978, 3.761, 7.717], [0.288, 5.878, 12.531], [6.717, 6.563, 11.409], [3.549, 8.567, 6.171], [7.71, 10.076, 8.108], [3.754, 9.048, 13.385], [1.375, 5.693, 11.415], [2.926, 2.761, 8.586], [8.186, 3.61, 5.422], [1.425, 3.113, 6.332], [5.852, 8.7, 10.125], [10.07, 9.791, 16.437], [1.408, 2.954, 18.868], [6.136, 8.049, 11.587], [8.416, 2.656, 13.93], [6.305, 1.608, 12.701], [2.327, 8.325, 11.072], [9.304, 6.249, 5.678], [7.235, 2.443, 6.096], [7.643, 9.903, 6.497], [7.726, 0.898, 5.805], [8.86, 3.303, 9.766], [2.107, 4.241, 11.698], [0.268, 4.088, 5.761], [0.856, 7.983, 5.863], [8.367, 4.862, 24.526], [9.424, 8.253, 20.963], [1.823, 3.109, 24.15], [9.418, 3.131, 18.848], [8.365, 1.362, 24.522], [0.352, 10.11, 22.765], [9.738, 8.359, 23.051], [10.327, 0.788, 17.081], [5.292, 1.532, 16.939], [0.35, 3.111, 22.763], [8.21, 7.512, 17.261], [4.159, 3.121, 18.909], [9.478, 4.876, 20.855], [3.074, 10.117, 22.567], [4.285, 8.396, 20.874], [1.824, 10.11, 24.152], [1.824, 6.608, 24.146], [7.074, 6.609, 24.154], [9.364, 6.633, 18.882], [2.781, 3.049, 20.403], [4.49, 8.362, 23.048], [2.86, 10.07, 20.427], [3.118, 8.362, 24.518], [7.972, 10.171, 20.503], [8.091, 6.525, 20.472], [6.939, 1.478, 20.663], [7.07, 3.109, 24.151], [0.683, 9.562, 15.305], [8.113, 3.17, 20.41], [0.343, 4.797, 19.039], [0.675, 1.361, 24.578], [6.905, 8.321, 20.429], [3.118, 4.859, 24.516], [9.738, 1.36, 23.051], [0.174, 1.298, 19.2], [5.927, 8.364, 24.578], [5.6, 3.109, 22.76], [4.248, 1.295, 20.799], [9.458, 1.434, 20.893], [3.732, 8.797, 14.945], [5.524, 1.478, 19.161], [3.076, 6.611, 22.562], [1.45, 10.061, 18.872], [5.602, 6.612, 22.764], [4.485, 1.359, 23.051], [0.677, 4.863, 24.576], [6.692, 3.185, 18.778], [8.326, 10.11, 22.567], [7.073, 10.11, 24.15], [9.736, 4.86, 23.051], [8.368, 8.36, 24.524], [5.485, 4.891, 19.158], [0.677, 8.357, 24.577], [2.884, 6.654, 20.456], [0.238, 8.371, 19.379], [6.587, 10.23, 18.947], [8.403, 6.337, 15.843], [1.696, 1.286, 20.682], [6.916, 4.85, 20.686], [8.324, 6.61, 22.568], [0.352, 6.609, 22.756], [5.926, 4.86, 24.575], [1.78, 4.843, 20.546], [1.731, 8.381, 20.811], [4.489, 4.86, 23.046], [5.924, 1.359, 24.577], [3.071, 3.106, 22.563], [3.116, 1.362, 24.526], [4.267, 4.94, 20.834], [8.322, 3.114, 22.566], [1.49, 6.727, 18.924], [5.604, 10.111, 22.758], [9.94, 2.614, 11.696], [5.976, 3.372, 14.618], [4.867, 3.226, 16.178], [0.555, 4.949, 17.103], [4.258, 6.808, 18.876], [3.183, 3.022, 15.647], [9.391, 10.058, 19.181], [9.88, 7.842, 13.817], [6.3, 10.122, 15.298], [8.529, 9.357, 16.004], [10.232, 8.4, 17.366], [5.513, 8.449, 19.022], [2.535, 0.407, 16.427], [4.992, 4.867, 17.046], [6.212, 8.339, 17.241], [4.148, 9.886, 18.759], [2.581, 6.351, 16.608], [6.85, 6.47, 18.729], [9.021, 3.768, 16.222]]}, "structure_after_r2SCAN": {"cell_angstrom": [10.5, 10.5, 30.0], "elements": "O O O Si O O Si Si O O O O O O Si O O Si Si O O O Si O O Si Si Si Si O O O Si Si O O O O O O O O O Si O Si O O O O O O Si Si Si O Si O Si O Si O O Si O Si Si O O O O O O O Hf O O O Hf O O O Hf O O O O Hf Hf Hf O Hf Hf Hf O Hf Hf O Hf O Hf Hf O O O Hf Hf O O O O O Hf O O O Hf O O O Hf Hf O Hf O Hf Hf O O O O O O O O O Hf O O O O O O O Ba O Ta O O O O Ba Ba O O Ta Ba O O O Ba O Ba", "tags": "0010101110110011100001100000111101010111100011001100110001111111000011002121222112111212221121211121112122122111121222122221211111122211222212121111111111111111111", "positions_angstrom": [[1.993, 1.491, 9.016], [4.124, 2.274, 7.619], [2.426, 9.071, 12.475], [9.264, 4.665, 6.095], [8.893, 8.899, 10.253], [5.684, 2.677, 5.588], [4.776, 9.848, 9.645], [3.657, 3.814, 11.338], [8.145, 0.6, 10.602], [8.797, 4.752, 7.649], [7.213, 9.058, 12.318], [0.836, 5.768, 9.883], [2.145, 7.383, 8.079], [10.11, 0.345, 8.771], [6.445, 5.049, 11.015], [9.54, 10.199, 12.681], [3.625, 3.503, 9.776], [0.971, 0.713, 8.008], [4.201, 2.12, 6.013], [4.209, 0.537, 5.651], [8.827, 8.846, 6.104], [3.845, 2.426, 12.148], [8.723, 10.238, 9.314], [0.707, 1.694, 6.726], [6.186, 9.282, 6.084], [2.077, 8.446, 6.846], [9.853, 7.606, 6.414], [4.667, 9.713, 6.472], [4.966, 1.27, 12.051], [4.857, 8.104, 12.519], [7.365, 4.209, 12.053], [6.683, 4.681, 9.45], [0.854, 7.152, 9.044], [7.201, 3.151, 13.273], [7.365, 2.613, 7.718], [4.91, 4.793, 11.528], [4.688, 10.034, 8.06], [3.348, 9.277, 10.087], [2.75, 6.82, 11.238], [0.975, 8.341, 10.2], [4.516, 0.132, 13.128], [10.065, 7.369, 8.04], [2.804, 2.816, 5.44], [7.881, 3.848, 8.636], [5.055, 0.698, 10.534], [8.495, 9.788, 11.6], [1.689, 9.894, 7.451], [1.978, 3.761, 7.717], [0.47, 6.1, 12.586], [6.734, 6.613, 11.316], [3.549, 8.567, 6.171], [7.71, 10.076, 8.108], [3.854, 9.128, 13.312], [1.465, 5.782, 11.424], [2.926, 2.761, 8.586], [8.186, 3.61, 5.422], [1.425, 3.113, 6.332], [5.861, 8.736, 10.091], [10.694, 10.548, 16.109], [2.167, 3.584, 18.534], [6.15, 8.077, 11.545], [8.62, 2.649, 13.776], [6.356, 1.84, 12.66], [2.394, 8.382, 10.988], [9.304, 6.249, 5.678], [7.235, 2.443, 6.096], [7.643, 9.903, 6.497], [7.726, 0.898, 5.805], [8.861, 3.27, 9.744], [2.186, 4.334, 11.74], [0.268, 4.088, 5.761], [0.856, 7.983, 5.863], [9.165, 5.453, 24.176], [10.233, 8.857, 20.606], [2.621, 3.7, 23.8], [10.147, 3.727, 18.511], [9.163, 1.954, 24.172], [1.149, 10.701, 22.414], [10.536, 8.95, 22.701], [11.007, 1.502, 16.816], [5.974, 1.905, 16.698], [1.147, 3.702, 22.413], [8.877, 8.2, 16.987], [4.895, 3.655, 18.42], [10.261, 5.494, 20.485], [3.872, 10.708, 22.217], [5.058, 8.978, 20.541], [2.621, 10.701, 23.802], [2.622, 7.2, 23.796], [7.872, 7.201, 23.804], [10.099, 7.336, 18.513], [3.57, 3.655, 20.041], [5.288, 8.953, 22.698], [3.614, 10.677, 20.094], [3.916, 8.953, 24.168], [8.781, 10.739, 20.17], [8.887, 7.141, 20.146], [7.728, 2.04, 20.324], [7.868, 3.7, 23.8], [1.136, 10.534, 14.82], [8.855, 3.746, 20.072], [1.07, 5.375, 18.696], [1.473, 1.952, 24.228], [7.676, 8.905, 20.164], [3.916, 5.45, 24.166], [10.535, 1.951, 22.701], [0.935, 1.925, 18.864], [6.724, 8.955, 24.228], [6.397, 3.7, 22.41], [5.022, 1.923, 20.456], [10.238, 2.021, 20.547], [3.72, 8.854, 14.854], [6.299, 1.972, 18.84], [3.874, 7.203, 22.212], [2.225, 10.694, 18.514], [6.4, 7.203, 22.414], [5.283, 1.95, 22.7], [1.474, 5.454, 24.226], [7.415, 3.744, 18.437], [9.123, 10.701, 22.217], [7.871, 10.701, 23.8], [10.533, 5.452, 22.701], [9.166, 8.951, 24.174], [6.282, 5.513, 18.826], [1.475, 8.948, 24.227], [3.623, 7.226, 20.107], [1.02, 8.972, 18.96], [7.386, 10.758, 18.644], [9.02, 6.985, 15.611], [2.477, 1.905, 20.341], [7.71, 5.447, 20.335], [9.122, 7.201, 22.218], [1.15, 7.2, 22.406], [6.723, 5.451, 24.225], [2.548, 5.43, 20.212], [2.503, 8.974, 20.411], [5.286, 5.451, 22.696], [6.722, 1.95, 24.227], [3.869, 3.697, 22.213], [3.914, 1.953, 24.176], [5.034, 5.448, 20.464], [9.119, 3.705, 22.216], [2.226, 7.277, 18.564], [6.402, 10.702, 22.408], [10.071, 2.403, 11.572], [6.365, 3.737, 14.536], [5.423, 3.695, 16.241], [1.122, 5.518, 16.755], [5.011, 7.364, 18.582], [3.742, 3.596, 15.671], [10.168, 10.636, 18.818], [10.668, 8.246, 13.918], [7.0, 10.649, 14.908], [9.134, 10.073, 15.879], [11.048, 9.091, 16.9], [6.27, 9.021, 18.756], [3.2, 0.854, 16.078], [5.805, 5.465, 16.763], [6.841, 8.926, 16.924], [4.929, 10.493, 18.493], [3.393, 6.655, 16.273], [7.585, 7.128, 18.451], [9.628, 4.313, 15.87]]}, "run_times": ["melt and quench of 2 cells with the learned potential PET-MAD, 64 runs (163 atoms): 2,052 to 5,131 s each on 4 vCPUs (AMD EPYC, Intel Xeon).", "r²SCAN relaxation, 128 runs (163 atoms): 124 to 1,197 s each on 16 vCPUs (AMD EPYC, Intel Xeon).", "HSE06 single point, 4 runs (163 atoms): 412 to 1,347 s each on 16 vCPUs (AMD EPYC, Intel Xeon)."]}